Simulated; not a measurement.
{"formula": "K2Sb(CO3)(PO4)", "space_group": "P2_1/m", "property": "relaxed structure and formation energy", "method": {"name": "r²SCAN", "program": "dft", "known_error": "On oxides and halides in our tests, it missed measured formation enthalpies by 0.07 eV per atom and volumes by 1% on average. Its competing phases and elements may have used any of our builds. Put on one zero, their energies agreed within 0.13 meV per atom in nine of ten, but about one magnetic run in fifty ended in another state."}, "notes": ["The values with spin–orbit coupling rest on a further run, with no atom moved. All the others leave it out.", "The hull is built from a list of measured and predicted phases of these elements, in the same method. Most of those were relaxed by a learned potential and then loosely by DFT, which in a few left the potential's cell as it was.", "A label such as O1 counts that element's sites, in the structure's order.", "Our list of phases has no other structure of this formula, so none was compared.", "The gap in r²SCAN is typically 20 to 30% too narrow, by our tests."], "values": {"formation_energy_eV_per_atom": -1.992, "energy_above_hull_meV_per_atom": 0, "cohesive_energy_eV_per_atom": 4.92, "band_gap_eV": 4.53, "gap_is_direct": false, "least_direct_gap_eV": 4.62, "density_g_per_cm3": 2.85, "volume_Å3_per_atom": 17.26, "magnetic_order": "none", "formation_energy_with_spin_orbit_eV_per_atom": -1.988, "band_gap_with_spin_orbit_eV": 4.5, "least_direct_gap_with_spin_orbit_eV": 4.55, "dimensions_of_bonding": 3, "is_polar": false, "nearest_neighbours_Å": {"C–O": 1.23, "P–O": 1.5, "Sb–O": 2.06, "K–O": 2.63}, "neighbours": {"K": "6 O at 2.63 to 2.82 Å", "Sb": "5 O at 2.06 to 2.37 Å", "C": "3 O (1 at 1.23, 1 at 1.30 and 1 at 1.34 Å)", "P": "4 O (1 at 1.50, 2 at 1.55 and 1 at 1.59 Å)", "O1": "1 C at 1.34 Å, 1 Sb at 2.06 Å (C–O–Sb 101°) and 2 K at 2.72 Å", "O2": "1 C at 1.23 Å and 2 K at 2.63 Å", "O3": "1 C at 1.30 Å, 1 Sb at 2.37 Å (C–O–Sb 88°) and 2 K at 2.70 Å", "O4": "1 P at 1.50 Å and 2 K at 2.64 Å", "O5": "1 P at 1.59 Å, 1 Sb at 2.09 Å (P–O–Sb 113°) and 2 K at 2.82 Å", "O6": "1 P at 1.55 Å, 1 Sb at 2.23 Å (P–O–Sb 130°) and 1 K at 2.80 Å"}, "shortest_distances_of_other_pairs_Å": {"K–K": 3.3, "K–Sb": 3.69}, "lowest_mixture_of_other_formulas": [{"formula": "K2Sb3O(PO4)3", "space_group": "P-1", "share_of_atoms": 0.583, "formation_energy_eV_per_atom": -2.104, "structure_is_by_analogy": true}, {"formula": "K2C2O5", "space_group": "P2_1", "share_of_atoms": 0.25, "formation_energy_eV_per_atom": -1.768, "structure_is_from": "our own calculations"}, {"formula": "K2CO3", "space_group": "P2_1/c", "share_of_atoms": 0.167, "formation_energy_eV_per_atom": -1.914, "structure_is_from": "the Materials Project"}], "energy_above_that_mixture_meV_per_atom": -3}, "structure": {"cell": {"a": 6.225, "b": 6.831, "c": 9.77, "beta": 94.42}, "sites": [["K", "4f", 0.278, 0.0086, 0.2266], ["Sb", "2e", 0.1631, 0.25, 0.6183], ["C", "2e", 0.2419, 0.25, 0.8894], ["P", "2e", 0.7739, 0.25, 0.4025], ["O", "2e", 0.0542, 0.25, 0.8121], ["O", "2e", 0.2468, 0.25, 0.0158], ["O", "2e", 0.4072, 0.25, 0.8166], ["O", "2e", 0.5342, 0.25, 0.373], ["O", "2e", 0.8317, 0.25, 0.5643], ["O", "4f", 0.112, 0.5682, 0.6545]], "relaxed_in": "r²SCAN", "before_relaxation": {"source": "a calculated one from the Materials Project", "space_group": "P2_1/m", "cell": {"a": 6.06, "b": 7.01, "c": 9.94, "beta": 97.04}, "sites": [["K", "4f", 0.2483, 0.0109, 0.224], ["Sb", "2e", 0.1905, 0.25, 0.6206], ["C", "2e", 0.2815, 0.25, 0.8946], ["P", "2e", 0.7433, 0.25, 0.4093], ["O", "2e", 0.085, 0.25, 0.8124], ["O", "2e", 0.2828, 0.25, 0.02], ["O", "2e", 0.454, 0.25, 0.8282], ["O", "2e", 0.4909, 0.25, 0.398], ["O", "2e", 0.8406, 0.25, 0.5673], ["O", "4f", 0.1586, 0.5704, 0.6564]]}}, "notes_on_the_results": {"notes": ["DFT reaches this structure both by itself and after a learned potential has taken the relaxation's first steps. No distortion of lower symmetry was looked for, except any that an order of spins or orbitals brings, so the crystal may be unstable against one.", "Through its 5 O, Sb shares an edge with 1 C, and corners with 3 P. Through its 3 O, C shares an edge with 1 Sb. Through its 4 O, P shares corners with 3 Sb. That count leaves out K.", "The formation energy is relative to bcc K, rhombohedral Sb, graphite, black P (measured enthalpies usually start from red P or else from white P, which lies higher) and O₂ molecules.", "No moments survive from a start with parallel spins.", "The band gap is indirect, from the zone-boundary point k = (0.5, 0.5, −0.5) to the zone-boundary point k = (0, 0, 0.5). The least direct gap lies at a point near k = (0.5, 0.47, 0). Here k is in the reciprocal axes of the conventional cell."]}, "run_times": {"relaxation_and_ground_state": ["The learned potential PET-MAD, first guess at the structure, which DFT may not use (24 atoms): 17 s on 4 vCPUs (AMD EPYC).", "r²SCAN single point, 3 runs (24 atoms): from 20 s (18 k-points) to 41 s (24 k-points, spin-polarised) on 4 vCPUs (Intel Xeon), summing to 1.7 min.", "r²SCAN single point (24 atoms, 96 k-points): 15 s on 16 vCPUs (Intel Xeon).", "r²SCAN relaxation, 2 runs (24 atoms, 8 steps): 22 s (24 k-points) and 31 s (18 k-points) on 16 vCPUs (Intel Xeon).", "r²SCAN single point with band energies, 3 runs (24 atoms, 24 k-points): from 10 s (bands at 51 k-points) to 27 s (bands at 75 k-points) on 16 vCPUs (Intel Xeon), summing to 50 s.", "r²SCAN single point with band energies, 2 runs (24 atoms, 24 k-points): 16 s (bands at 9 k-points) and 31 s (bands at 12 k-points) on 4 vCPUs (Intel Xeon).", "r²SCAN+SOC single point with band energies (24 atoms, 18 k-points, bands at 15 k-points): 21 s on 16 vCPUs (Intel Xeon).", "Together these used 48 vCPU-minutes."]}}